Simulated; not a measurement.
{"formula": "C11H11N3O2", "space_group": "Cc", "property": "relaxed structure and formation energy", "method": {"name": "r²SCAN+rVV10", "program": "dft", "known_error": "On molecular and organic crystals with hydrogen in our tests, none with a Hubbard U, it put 14 formation energies 0.1 eV per atom below their measured enthalpies, and made volumes 5% too small, on average. Its competing phases and elements may have used any of our builds. Put on one zero, their energies agreed within 0.13 meV per atom in nine of ten, but about one magnetic run in fifty ended in another state."}, "notes": ["The hull is built from a list of measured and predicted phases of these elements, in the same method. Most of those were relaxed by a learned potential and then loosely by DFT, which in a few left the potential's cell as it was.", "The formation energy leaves out zero-point energy, which matters with so much hydrogen.", "The cohesive energy is relative to free atoms, and not to free molecules.", "An organic compound can lie far above the hull and still keep, since its bonds change only over high barriers.", "The groups are judged by their atoms' distances, and leave out bonds to metals.", "A label such as C1 counts that element's sites, in the structure's order.", "The formation energy is relative to graphite, H₂ molecules, O₂ molecules and N₂ molecules.", "Our list of phases has no other structure of this formula, so none was compared.", "In a crystal of molecules, the gap in r²SCAN+rVV10 was typically 35 to 45% narrower than by G₀W₀ in our tests."], "structure": {"cell": {"a": 22.472, "b": 5.511, "c": 8.043, "beta": 90.75}, "sites": [["C", "4a", 0, 0.0341, 0], ["C", "4a", 0.0055, 0.4142, 0.8487], ["C", "4a", 0.0567, 0.0735, 0.0635], ["C", "4a", 0.0613, 0.4534, 0.9158], ["C", "4a", 0.0883, 0.2852, 0.0239], ["C", "4a", 0.1467, 0.3446, 0.097], ["C", "4a", 0.1778, 0.1578, 0.2061], ["C", "4a", 0.236, 0.2519, 0.2791], ["C", "4a", 0.3102, 0.4471, 0.0894], ["C", "4a", 0.3473, 0.1255, 0.993], ["C", "4a", 0.4737, 0.2954, 0.3919], ["H", "4a", 0.0761, 0.062, 0.6458], ["H", "4a", 0.0852, 0.3815, 0.3877], ["H", "4a", 0.1487, 0.1092, 0.309], ["H", "4a", 0.1845, -0.0115, 0.1374], ["H", "4a", 0.2306, 0.4369, 0.3234], ["H", "4a", 0.2506, 0.1392, 0.3831], ["H", "4a", 0.2995, 0.3663, 0.6181], ["H", "4a", 0.3741, 0.0024, 0.9209], ["H", "4a", 0.3958, 0.4567, 0.3844], ["H", "4a", 0.4755, 0.3724, 0.0333], ["H", "4a", 0.4851, 0.0442, 0.764], ["O", "4a", 0.1701, 0.4569, 0.5739], ["O", "4a", 0.4194, 0.3237, 0.3264], ["N", "4a", 0.2837, 0.2563, 0.1588], ["N", "4a", 0.3071, 0.0478, 0.0988], ["N", "4a", 0.3506, 0.3703, 0.9825]], "relaxed_in": "r²SCAN+rVV10", "before_relaxation": {"source": "a measured one from the Crystallography Open Database", "space_group": "Cc", "cell": {"a": 22.759, "b": 5.573, "c": 8.39, "beta": 90.93}, "sites": [["C", "4a", 0, 0.044, 0], ["C", "4a", 0.0068, 0.4057, 0.8476], ["C", "4a", 0.0561, 0.0807, 0.0594], ["C", "4a", 0.0622, 0.4437, 0.9101], ["C", "4a", 0.0882, 0.2822, 0.0168], ["C", "4a", 0.147, 0.3386, 0.0839], ["C", "4a", 0.1776, 0.1561, 0.1897], ["C", "4a", 0.2353, 0.247, 0.2603], ["C", "4a", 0.3096, 0.4422, 0.0834], ["C", "4a", 0.3451, 0.1313, 0.9871], ["C", "4a", 0.4748, 0.2942, 0.3939], ["H", "4a", 0.0726, 0.031, 0.6291], ["H", "4a", 0.0828, 0.4198, 0.3804], ["H", "4a", 0.1517, 0.1126, 0.2758], ["H", "4a", 0.1851, 0.0125, 0.128], ["H", "4a", 0.2294, 0.4069, 0.3028], ["H", "4a", 0.2472, 0.1435, 0.3481], ["H", "4a", 0.3015, 0.3989, 0.6089], ["H", "4a", 0.3685, 0.0305, 0.9269], ["H", "4a", 0.4008, 0.427, 0.3807], ["H", "4a", 0.4789, 0.4095, 0.0313], ["H", "4a", 0.4907, 0.0136, 0.7745], ["O", "4a", 0.1708, 0.4706, 0.5563], ["O", "4a", 0.4205, 0.3198, 0.3304], ["N", "4a", 0.2823, 0.2545, 0.1442], ["N", "4a", 0.3051, 0.05, 0.0838], ["N", "4a", 0.3497, 0.3727, 0.9817]]}}, "values": {"formation_energy_eV_per_atom": -0.159, "energy_above_hull_meV_per_atom": 219, "cohesive_energy_eV_per_atom": 5.0, "band_gap_eV": 3.18, "gap_is_direct": false, "least_direct_gap_eV": 3.28, "density_g_per_cm3": 1.45, "volume_Å3_per_atom": 9.22, "magnetic_order": "none", "covalent_groups_of_non_metals_per_formula_unit": {"C11H11N3O2": 1}, "dimensions_of_bonding": 0, "is_polar": true, "nearest_neighbours_Å": {"H–O": 1.02, "C–H": 1.08, "C–O": 1.23, "C–N": 1.32, "C–C": 1.38}, "neighbours": {"C1, C2, C3 and C4": "1 H at 1.08 to 1.09 Å and 2 C at 1.38 to 1.40 Å (C–C–C 120 to 122°)", "C5": "3 C (2 at 1.40 and 1 at 1.47 Å)", "C6 and C11": "1 O at 1.23 to 1.33 Å and 2 C at 1.40 to 1.52 Å", "C7": "2 H at 1.10 Å (105° apart) and 2 C at 1.52 Å (C–C–C 112°)", "C8": "2 H at 1.09 Å (109° apart), 1 N at 1.45 Å and 1 C at 1.52 Å (N–C–C 113°)", "C9 and C10": "1 H at 1.08 Å and 2 N at 1.32 to 1.35 Å (N–C–N 109 to 114°)", "H1, H2, H3, H4, H5, H6, H7, H8, H10 and H11": "1 C at 1.08 to 1.10 Å", "H9": "1 O at 1.02 Å, facing 1 N at 1.61 Å (O–H···N 170°)", "O1": "1 C at 1.23 Å", "O2": "1 H at 1.02 Å and 1 C at 1.33 Å", "N1": "2 C at 1.33 and 1.45 Å and 1 N at 1.35 Å", "N2": "1 C at 1.32 Å and 1 N at 1.35 Å (C–N–N 103°)", "N3": "2 C at 1.33 and 1.35 Å (104° apart)"}, "lowest_mixture_of_other_formulas": [{"formula": "C", "share_of_atoms": 0.389}, {"formula": "NH3·H2O", "space_group": "Pbca", "share_of_atoms": 0.259, "formation_energy_eV_per_atom": -0.675}, {"formula": "NH4CH2O2N", "space_group": "Ibam", "share_of_atoms": 0.204, "formation_energy_eV_per_atom": -0.731, "structure_is_from": "the Materials Project"}, {"formula": "NH3", "space_group": "P2_13", "share_of_atoms": 0.148, "formation_energy_eV_per_atom": -0.365, "structure_is_from": "the Materials Project"}], "energy_above_that_mixture_meV_per_atom": 219}, "measured": ["Measured at an unlisted temperature: a = 22.759 Å, b = 5.573 Å, c = 8.390 Å and β = 90.93° (Acta Crystallographica E, 2005; COD 2205086). The relaxed volume is 6.4% smaller. In the measured cell, the relaxed fractional coordinates put every atom but H within 0.12 Å of its measured place, and every H within 0.27 Å. A measured place of H is often rough, above all where it was found with X-rays, which hardly see H and put it too near the atom that it is bonded to."], "notes_on_the_results": {"notes": ["DFT reaches this structure both by itself and after a learned potential has taken the relaxation's first steps. No distortion of lower symmetry was looked for, except any that an order of spins or orbitals brings, so the crystal may be unstable against one.", "Its volume ends 6% smaller than in the measured structure from which it began. The calculation leaves out thermal and zero-point expansion.", "The strongest bonds, judged by their lengths, form separate C₁₁H₁₁O₂N₃ groups, and the shortest contact between those is H–N at 1.61 Å. Between atoms other than H it is O–N at 2.62 Å.", "No moments survive from a start with parallel spins.", "The band gap is indirect, from the zone-boundary point k = (1, 0, 0) to the zone-boundary point k = (0.5, 0.5, 0). The least direct gap lies at a point near k = (0.83, 0.39, 0). Here k is in the reciprocal axes of the conventional cell."]}, "run_times": {"relaxation_and_ground_state": ["The learned potential PET-MAD, first guess at the structure, which DFT may not use (54 atoms): 23 s on 4 vCPUs (Intel Xeon).", "r²SCAN+rVV10 single point, 2 runs (54 atoms, 25 k-points, spin-polarised): 18 to 19 s each on 16 vCPUs (AMD EPYC).", "r²SCAN+rVV10 relaxation, 5 runs (54 atoms): from 11 s (15 k-points, 3 steps) to 49 s (25 k-points, 14 steps) on 16 vCPUs (AMD EPYC), summing to 2.0 min.", "r²SCAN+rVV10 single point with band energies, 2 runs (54 atoms, 25 k-points): 18 s (bands at 40 k-points) and 34 s (bands at 74 k-points) on 16 vCPUs (AMD EPYC).", "Together these used 58 vCPU-minutes."]}}